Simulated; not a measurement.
{"formula": "BiGa2SbO8", "space_group": "Cmmm", "property": "band gap under pressure", "method": {"name": "r²SCAN, from cells of slightly less and more volume with the shape and atoms relaxed, at 0 K", "program": "dft", "known_error": "In our tests of r²SCAN on nine mostly stiff crystals without moments, the gap's dE/d ln V was on average 1.0 eV from the measured one and its dE/dP 7 meV per GPa, though a soft crystal's error per GPa can be many times that."}, "notes": ["The slopes leave out spin–orbit coupling, which can change them."], "values": {"gap_slope_with_pressure_meV_per_GPa": 42.8, "gap_slope_with_log_volume_eV": -8.17, "least_direct_gap_slope_with_log_volume_eV": -8.17, "hydrostatic_bulk_modulus_GPa": 191}, "structure": {"cell": {"a": 6.463, "b": 6.634, "c": 6.288}, "sites": [["Bi", "2a", 0, 0, 0], ["Ga", "4l", 0, 0.5, 0.2572], ["Sb", "2d", 0, 0, 0.5], ["O", "4g", 0.3171, 0, 0], ["O", "4h", 0.305, 0, 0.5], ["O", "8n", 0, 0.1999, 0.2624]], "relaxed_in": "r²SCAN", "starting_structure": "a calculated one from the Alexandria database"}, "ground_state": {"method": "r²SCAN", "program": "dft", "energy_above_hull_meV_per_atom": 60, "band_gap_eV": 0.58, "band_gap_with_spin_orbit_eV": 0.62, "magnetic_order": "none"}, "notes_on_the_results": {"notes": ["With 2% less and more volume (steps of 0.02 in ln V), and the shape and atoms relaxed, the pressure changes by +4.04 and −3.59 GPa, which is a bulk modulus of 191 GPa. Each 1% of volume changes a by 0.34%, b by 0.52% and c by 0.15%.", "The r²SCAN gap changes by +169 meV when squeezed and by −158 meV when stretched, so dE/d ln V is −8.17 eV and dE/dP is 42.8 meV per GPa.", "The gap stays direct, so the least direct gap has nearly the same slope.", "The remaining notes are on the crystal's structure and ground state.", "At its size, the gap in r²SCAN is typically 20 to 40% too narrow, by our tests, and can be under half the real one."]}, "run_times": {"this_property": ["r²SCAN relaxation in a fixed cell, 6 runs (12 atoms, 256 k-points): from 6 s (1 step) to 13 s (2 steps) on 16 vCPUs, summing to 62 s.", "r²SCAN single point with band energies, 3 runs (12 atoms): from 13 s to 15 s (both of those: 192 k-points, bands at 58 k-points) on 4 vCPUs (AMD EPYC), summing to 41 s.", "Together these used 19 vCPU-minutes."]}}